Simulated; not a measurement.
{"formula": "MnAl2", "space_group": "Pnma", "property": "altermagnetism and spin splitting", "method": {"name": "r²SCAN", "program": "dft", "known_error": "Its classing of a given order agreed with a second analysis for all 137 antiferromagnets in our tests, so it is as sure as the calculated order and structure."}, "notes": ["In the calculated order, spins are opposed in all of the Mn–Mn pairs at 3.00 Å and in none at 3.61 Å. The real crystal's pattern can be another.", "The remaining notes are on the crystal's structure and ground state.", "A non-collinear magnetic order, of which none was calculated, may be lower.", "r²SCAN can give a metal moments that are too large, or that the real one lacks, and can choose the wrong order."], "caution": "The crystal's structure or ground state is in some doubt; see the notes after the results.", "values": {"is_altermagnet": false, "largest_spin_moment_within_a_sphere_μB": 2.98, "best_other_order_less_best_altermagnet_meV_per_magnetic_atom": -98}, "structure": {"cell": {"a": 5.36, "b": 3.859, "c": 8.222}, "sites": [["Mn", "4c", 0.1446, 0.25, 0.1027], ["Al", "4c", 0.1115, 0.25, 0.7678], ["Al", "4c", 0.1415, 0.25, 0.4285]], "relaxed_in": "r²SCAN", "starting_structure": "a calculated one from the Alexandria database"}, "ground_state": {"method": "r²SCAN", "program": "dft", "energy_above_hull_meV_per_atom": 9, "magnetic_order": "antiferromagnetic"}, "notes_on_the_results": {"notes": ["It isn't an altermagnet, since an inversion takes one spin's atoms to the other's, which makes the two spins' bands the same at every k-point. Of the orders that were searched, the best altermagnet lies 98 meV per Mn higher. That compares the best order of each sort on the structure and k-points of the search's rougher runs, and so leaves out what each gains by relaxing.", "The remaining notes are on the crystal's structure and ground state.", "Against the structure on which the magnetic orders were first compared, the lowest one's relaxation strains the crystal by up to 2.3% and shifts atoms by up to 0.12 Å."]}}